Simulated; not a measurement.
{"material": "P6₃/mmc Pr(0001) on Cmcm CrB(111)", "family": "joints between two conductors", "design": {"substrate": "CrB", "film": "Pr", "fit": 1}, "method": "One abrupt interface between two stoichiometric slabs in vacuum, at 0 K, with the film strained to the substrate. Indices are on the axes of each space group's standard setting. Each crystal was relaxed beforehand in r²SCAN+rVV10 in VASP. The learned potential PET-MAD ranked its faces and endings, and with D3 chose the arrangement, and but for magnetic metals and some other magnets set the film's thinning and inner displacements and each slab's far face, which DFT holds as they are. r²SCAN+rVV10 in our DFT code (PAW, 480 eV, dipole correction) relaxed up to 6 Å on each side of the interface, and the same atoms of each slab alone, for up to three pairs of endings. The values are those of the pair with the highest work of separation less the cost of its two cuts, which is the potential's less what the bare slabs gain in DFT.", "check_against_measurements": {"summary": "The works were compared with published values for 30 pairs. The 6 pairs of solid elements, whose values rest on estimated surface energies, were 0.27 J/m² off (root mean square), but the 24 of a metal on a carbide, nitride or boride, mostly measured as liquid drops and then raised by 28% (the median by which the solid metals' calculated surface energies exceed their liquids' measured surface tensions), were 1.3 J/m² too high on average, and their differences hardly beat predicting none (1.15 against 1.26 J/m²). The work functions of 41 faces, nearly all of elements, were 0.31 eV off, and 0.11 eV too low on average. Works between other compounds, and the distance, are unchecked. About a fifth of the library was added after this comparison: most of its magnets, ordered alloys and semimetals, every crystal of over 24 atoms, and those with Pr, Nd or a noble gas.", "properties": {"work of separation": {"bar": "missed, with an error in a change of 1.18 J/m², against a bar of 0.45 and 1.44 for predicting no change", "least_change_taken_as_resolved": "1.45 J/m²"}, "contact potential": {"bar": "missed, with an error in a change of 0.41 eV, against a bar of 0.30 and 0.82 for predicting no change", "least_change_taken_as_resolved": "0.45 eV"}}}, "warnings": ["The 4f electrons of Pr are held in the core, as for a trivalent atom, by pslibrary's PAW files with an added f projector that was set by agreement with VASP.", "Nothing tests how far the two crystals would react in time, or whether this interface could be grown. Other faces, endings or oxygen contents can give very different values."], "caution": "Some of these results are doubtful; see the notes after them.", "substrate": {"formula": "CrB", "space_group": "Cmcm", "lattice_lengths_A": [2.905, 7.79, 2.899], "face": "(111)", "cells_in_the_ending": 1, "outer_planes_before_relaxing": "CrB, CrB at 0.7 Å, CrB at 2.1 Å, CrB at 2.6 Å", "on_the_relaxed_bare_face": "each element's outermost atom lies at a depth of 0.0 Å for B and 0.3 Å for Cr", "bare_work_function_eV": 5.12}, "film": {"formula": "Pr", "space_group": "P6_3/mmc", "lattice_lengths_A": [3.727, 3.727, 11.948], "face": "(0001)", "cells_in_the_ending": 1, "outer_planes_before_relaxing": "Pr, Pr at 3.0 Å", "note": "The lattice lengths are the unstrained crystal's, and the bare levels the strained film's.", "bare_work_function_eV": 3.32}, "fit": "8 cells of Pr(0001) on 6 of CrB(111), with [1-100] along [3-1-2], in 99.2 Å² and 176 atoms; the film is strained by +2.3% and +0.7% in the plane and −1.8% along its normal", "values": {"work_of_separation_J_per_m2": 3.26, "shortest_distance_across_A": 2.54, "contact_potential_eV": -1.8}, "standard_errors": {}, "definitions": {"work_of_separation_J_per_m2": "The energy to part the interface into two relaxed slabs, with the film still strained.", "shortest_distance_across_A": "The shortest distance between an atom of the substrate and one of the film.", "contact_potential_eV": "The film's work function less the substrate's, on the bare faces that join."}, "search": ["the learned potential PET-MAD, with D3's dispersion, relaxed 32 placings, and has a work of separation of 3.41 J/m² for this one", "CrB ends, before relaxing and in one cell of its face, in CrB, CrB at 0.7 Å, CrB at 2.1 Å, CrB at 2.6 Å", "Pr ends, before relaxing and in one cell of its face, in Pr, Pr at 3.0 Å", "the potential has no spin, and was given La in place of Pr"], "other_endings": [], "bonding": "shortest distance across 2.54 Å (Pr–B, the film's atom first); contacts within 1.17 times their covalent radii and 0.7 Å of both atoms' shortest: Pr–B 18.2 per nm² at 2.54–3.31 Å, Pr–Cr 15.1 per nm² at 2.79–3.46 Å", "structure": {"cell_A": [[-5.132, 4.028, 0.0], [-9.227, -12.084, 0.0], [0.0, 0.0, 34.56]], "symbols": "B Cr Cr B B Cr Cr B B Cr Cr B B Cr Cr B B Cr Cr B B Cr Cr B B Cr Cr B B Cr Cr B B Cr Cr B B Cr Cr B B Cr Cr B B Cr Cr B B Cr Cr B B Cr Cr B B Cr Cr B B Cr Cr B B Cr Cr B B Cr Cr B B Cr Cr B B Cr Cr B B Cr Cr B B Cr Cr B B Cr Cr B B Cr Cr B B Cr Cr B B Cr Cr B B Cr Cr B B Cr Cr B B Cr Cr B B Cr Cr B B Cr Cr B B Cr Cr B B Cr Cr B B Cr Cr B B Cr Cr B B Cr Cr B Pr Pr Pr Pr Pr Pr Pr Pr Pr Pr Pr Pr Pr Pr Pr Pr Pr Pr Pr Pr Pr Pr Pr Pr Pr Pr Pr Pr Pr Pr Pr Pr", "substrate_atoms": 144, "positions_from_the_learned_potential_A": [[-9.75, -4.72, 6.63], [-7.74, -4.18, 6.94], [-8.76, -6.67, 7.23], [-6.7, -6.01, 7.1], [-7.68, -5.36, 8.59], [-9.76, -4.73, 8.78], [-6.67, -7.2, 9.11], [-8.73, -6.58, 9.3], [-9.75, -5.87, 10.56], [-7.7, -5.26, 10.72], [-8.73, -7.72, 11.12], [-6.68, -7.11, 11.28], [-7.7, -6.39, 12.53], [-9.75, -5.78, 12.69], [-7.7, -4.21, 13.1], [-8.72, -7.64, 13.24], [-9.75, -6.91, 14.48], [-7.7, -6.3, 14.66], [-9.75, -4.73, 15.05], [-7.72, -4.11, 15.24], [-7.69, -7.47, 16.58], [-9.71, -6.8, 16.52], [-7.71, -5.31, 16.89], [-9.8, -4.73, 17.26], [-5.65, -4.72, 6.63], [-3.64, -4.18, 6.94], [-9.78, -2.64, 7.23], [-7.73, -1.98, 7.1], [-8.71, -1.34, 8.59], [-5.66, -4.73, 8.78], [-7.7, -3.17, 9.11], [-9.76, -2.55, 9.3], [-5.65, -5.87, 10.56], [-8.73, -1.23, 10.72], [-9.76, -3.69, 11.12], [-7.7, -3.08, 11.28], [-8.73, -2.36, 12.53], [-5.65, -5.78, 12.69], [-3.6, -4.21, 13.11], [-9.75, -3.61, 13.25], [-5.65, -6.91, 14.5], [-8.73, -2.27, 14.67], [-5.65, -4.73, 15.05], [-3.61, -4.11, 15.25], [-8.73, -3.46, 16.62], [-5.61, -6.83, 16.56], [-8.7, -1.28, 16.92], [-5.69, -4.76, 17.18], [-6.68, -0.69, 6.63], [-4.67, -0.15, 6.94], [-5.68, -2.64, 7.23], [-3.62, -1.98, 7.1], [-4.61, -1.34, 8.59], [-6.69, -0.7, 8.78], [-3.6, -3.17, 9.11], [-5.66, -2.55, 9.3], [-6.68, -1.84, 10.56], [-4.62, -1.23, 10.72], [-5.65, -3.69, 11.12], [-3.6, -3.08, 11.28], [-4.62, -2.36, 12.53], [-6.68, -1.76, 12.69], [-4.63, -0.18, 13.1], [-5.65, -3.6, 13.26], [-6.67, -2.88, 14.52], [-4.62, -2.27, 14.7], [-6.66, -0.7, 15.05], [-4.64, -0.09, 15.26], [-4.62, -3.46, 16.63], [-6.64, -2.79, 16.63], [-4.57, -1.26, 16.97], [-6.69, -0.69, 17.13], [-2.58, -0.69, 6.63], [-0.56, -0.15, 6.94], [-6.71, 1.39, 7.23], [-4.65, 2.05, 7.1], [-5.64, 2.69, 8.59], [-2.58, -0.7, 8.78], [-4.62, 0.85, 9.11], [-6.68, 1.47, 9.3], [-2.57, -1.84, 10.56], [-5.65, 2.8, 10.72], [-6.68, 0.34, 11.12], [-4.63, 0.95, 11.28], [-5.65, 1.67, 12.53], [-2.57, -1.76, 12.69], [-0.52, -0.19, 13.09], [-6.68, 0.43, 13.26], [-2.56, -2.88, 14.53], [-5.66, 1.76, 14.69], [-2.57, -0.69, 15.08], [-0.54, -0.08, 15.23], [-5.61, 0.61, 16.74], [-2.54, -2.78, 16.64], [-5.6, 2.8, 16.92], [-2.55, -0.62, 17.25], [-12.83, -8.75, 6.63], [-10.82, -8.2, 6.94], [-2.6, 1.39, 7.23], [-9.77, -10.04, 7.1], [-10.76, -9.39, 8.59], [-12.84, -8.76, 8.78], [-9.75, -11.23, 9.11], [-2.58, 1.47, 9.3], [-3.6, 2.19, 10.56], [-10.78, -9.29, 10.72], [-2.58, 0.34, 11.12], [-9.75, -11.14, 11.28], [-10.78, -10.42, 12.53], [-3.6, 2.27, 12.69], [-10.78, -8.24, 13.08], [-2.58, 0.42, 13.26], [-3.6, 1.14, 14.49], [-10.77, -10.33, 14.66], [-12.82, -8.75, 15.06], [-10.79, -8.14, 15.2], [-1.51, 0.63, 16.67], [-3.56, 1.29, 16.52], [-10.76, -9.3, 16.89], [-12.8, -8.67, 17.3], [-8.73, -8.75, 6.63], [-6.72, -8.2, 6.94], [-12.86, -6.67, 7.23], [-10.8, -6.01, 7.1], [-11.79, -5.36, 8.59], [-8.73, -8.76, 8.78], [-10.77, -7.2, 9.11], [-12.83, -6.58, 9.3], [-8.72, -9.9, 10.56], [-11.8, -5.26, 10.72], [-12.83, -7.72, 11.12], [-10.78, -7.11, 11.28], [-11.8, -6.39, 12.53], [-8.72, -9.81, 12.69], [-6.67, -8.24, 13.09], [-12.83, -7.64, 13.25], [-8.73, -10.94, 14.47], [-11.8, -6.3, 14.65], [-8.73, -8.75, 15.05], [-6.69, -8.14, 15.21], [-11.77, -7.45, 16.58], [-8.68, -10.81, 16.51], [-11.82, -5.3, 16.88], [-8.74, -8.71, 17.28], [-5.43, -2.75, 27.93], [-7.16, -1.39, 25.19], [-6.68, 0.77, 22.3], [-4.6, -3.92, 19.38], [-3.13, 0.27, 27.93], [-4.85, 1.63, 25.19], [-13.62, -8.29, 22.21], [-2.39, -1.68, 19.74], [-6.85, 0.78, 27.93], [-3.44, -1.9, 25.19], [-2.96, 0.26, 22.21], [-6.38, -1.03, 19.67], [-10.05, -8.79, 27.93], [-11.77, -7.44, 25.19], [-11.31, -5.34, 22.16], [-9.24, -10.86, 19.2], [-13.77, -8.28, 27.93], [-10.36, -10.96, 25.19], [-9.91, -8.83, 22.12], [-3.78, 1.5, 19.29], [-7.74, -5.77, 27.93], [-9.46, -4.41, 25.19], [-9.08, -2.39, 22.32], [-6.95, -7.38, 19.19], [-11.46, -5.26, 27.93], [-8.05, -7.94, 25.19], [-7.62, -5.86, 22.2], [-10.73, -7.17, 19.15], [-9.15, -2.24, 27.93], [-5.74, -4.92, 25.19], [-5.31, -2.86, 22.45], [-8.36, -3.64, 19.32]], "relaxed_positions_A": [[-9.75, -4.72, 6.63], [-7.74, -4.18, 6.94], [-8.76, -6.67, 7.23], [-6.7, -6.01, 7.1], [-7.68, -5.36, 8.59], [-9.76, -4.73, 8.78], [-6.67, -7.2, 9.11], [-8.73, -6.58, 9.3], [-9.75, -5.87, 10.56], [-7.7, -5.26, 10.72], [-8.73, -7.72, 11.12], [-6.68, -7.11, 11.28], [-7.7, -6.39, 12.53], [-9.75, -5.78, 12.69], [-7.71, -4.2, 13.12], [-8.73, -7.63, 13.26], [-9.74, -6.91, 14.51], [-7.68, -6.3, 14.69], [-9.74, -4.73, 15.05], [-7.71, -4.11, 15.26], [-7.68, -7.5, 16.62], [-9.7, -6.83, 16.56], [-7.69, -5.32, 16.91], [-9.79, -4.76, 17.25], [-5.65, -4.72, 6.63], [-3.64, -4.18, 6.94], [-9.78, -2.64, 7.23], [-7.73, -1.98, 7.1], [-8.71, -1.34, 8.59], [-5.66, -4.73, 8.78], [-7.7, -3.17, 9.11], [-9.76, -2.55, 9.3], [-5.65, -5.87, 10.56], [-8.73, -1.23, 10.72], [-9.76, -3.69, 11.12], [-7.7, -3.08, 11.28], [-8.73, -2.36, 12.53], [-5.65, -5.78, 12.69], [-3.6, -4.19, 13.13], [-9.76, -3.6, 13.26], [-5.64, -6.9, 14.53], [-8.72, -2.27, 14.71], [-5.63, -4.72, 15.04], [-3.6, -4.1, 15.27], [-8.72, -3.48, 16.65], [-5.6, -6.85, 16.6], [-8.7, -1.31, 16.91], [-5.69, -4.77, 17.15], [-6.68, -0.69, 6.63], [-4.67, -0.15, 6.94], [-5.68, -2.64, 7.23], [-3.62, -1.98, 7.1], [-4.61, -1.34, 8.59], [-6.69, -0.7, 8.78], [-3.6, -3.17, 9.11], [-5.66, -2.55, 9.3], [-6.68, -1.84, 10.56], [-4.62, -1.23, 10.72], [-5.65, -3.69, 11.12], [-3.6, -3.08, 11.28], [-4.62, -2.36, 12.53], [-6.68, -1.76, 12.69], [-4.64, -0.18, 13.13], [-5.65, -3.59, 13.27], [-6.66, -2.87, 14.55], [-4.62, -2.27, 14.72], [-6.65, -0.7, 15.06], [-4.63, -0.08, 15.28], [-4.61, -3.47, 16.69], [-6.64, -2.82, 16.65], [-4.58, -1.28, 16.98], [-6.69, -0.71, 17.16], [-2.58, -0.69, 6.63], [-0.56, -0.15, 6.94], [-6.71, 1.39, 7.23], [-4.65, 2.05, 7.1], [-5.64, 2.69, 8.59], [-2.58, -0.7, 8.78], [-4.62, 0.85, 9.11], [-6.68, 1.47, 9.3], [-2.57, -1.84, 10.56], [-5.65, 2.8, 10.72], [-6.68, 0.34, 11.12], [-4.63, 0.95, 11.28], [-5.65, 1.67, 12.53], [-2.57, -1.76, 12.69], [-0.53, -0.18, 13.12], [-6.69, 0.44, 13.27], [-2.56, -2.87, 14.56], [-5.65, 1.75, 14.72], [-2.55, -0.7, 15.09], [-0.53, -0.09, 15.25], [-5.6, 0.59, 16.81], [-2.53, -2.82, 16.67], [-5.6, 2.78, 16.94], [-2.56, -0.67, 17.25], [-12.83, -8.75, 6.63], [-10.82, -8.2, 6.94], [-2.6, 1.39, 7.23], [-9.77, -10.04, 7.1], [-10.76, -9.39, 8.59], [-12.84, -8.76, 8.78], [-9.75, -11.23, 9.11], [-2.58, 1.47, 9.3], [-3.6, 2.19, 10.56], [-10.78, -9.29, 10.72], [-2.58, 0.34, 11.12], [-9.75, -11.14, 11.28], [-10.78, -10.42, 12.53], [-3.6, 2.27, 12.69], [-10.78, -8.23, 13.11], [-2.58, 0.42, 13.27], [-3.6, 1.15, 14.52], [-10.77, -10.33, 14.69], [-12.81, -8.76, 15.07], [-10.78, -8.14, 15.23], [-1.5, 0.6, 16.73], [-3.55, 1.26, 16.56], [-10.75, -9.32, 16.9], [-12.81, -8.69, 17.3], [-8.73, -8.75, 6.63], [-6.72, -8.2, 6.94], [-12.86, -6.67, 7.23], [-10.8, -6.01, 7.1], [-11.79, -5.36, 8.59], [-8.73, -8.76, 8.78], [-10.77, -7.2, 9.11], [-12.83, -6.58, 9.3], [-8.72, -9.9, 10.56], [-11.8, -5.26, 10.72], [-12.83, -7.72, 11.12], [-10.78, -7.11, 11.28], [-11.8, -6.39, 12.53], [-8.72, -9.81, 12.69], [-6.68, -8.23, 13.11], [-12.83, -7.64, 13.26], [-8.72, -10.94, 14.5], [-11.79, -6.3, 14.68], [-8.71, -8.76, 15.07], [-6.68, -8.15, 15.25], [-11.77, -7.47, 16.63], [-8.67, -10.84, 16.53], [-11.8, -5.31, 16.91], [-8.74, -8.74, 17.31], [-5.48, -2.78, 28.21], [-7.2, -1.42, 25.47], [-6.77, 0.77, 22.58], [-4.77, -4.11, 19.42], [-3.17, 0.24, 28.21], [-4.9, 1.6, 25.47], [-13.68, -8.34, 22.39], [-2.39, -1.61, 19.73], [-6.89, 0.75, 28.21], [-3.48, -1.93, 25.47], [-3.05, 0.3, 22.53], [-6.32, -0.92, 19.67], [-10.09, -8.82, 28.21], [-11.82, -7.47, 25.47], [-11.39, -5.32, 22.41], [-9.27, -10.79, 19.26], [-13.81, -8.32, 28.21], [-10.4, -10.99, 25.47], [-9.95, -8.83, 22.39], [-3.8, 1.59, 19.33], [-7.79, -5.8, 28.21], [-9.51, -4.45, 25.47], [-9.16, -2.24, 22.49], [-7.05, -7.35, 19.25], [-11.5, -5.29, 28.21], [-8.1, -7.97, 25.47], [-7.68, -5.8, 22.47], [-10.76, -7.12, 19.2], [-9.2, -2.27, 28.21], [-5.79, -4.95, 25.47], [-5.39, -2.75, 22.57], [-8.5, -3.69, 19.35]], "largest_force_eV_per_A": 0.055}, "notes_on_the_results": {"warnings": ["The joined cell has rearranged, moving an atom of Pr in Pr by 3.0 Å, and another search could end elsewhere.", "Alone, the slab of Pr has rearranged, moving an atom of Pr by 2.1 Å, much as in the joined cell. Its bare levels are that slab's, and the work is measured against it."]}, "run_times": ["structure search with the learned potential PET-MAD and D3 (176 atoms): 509 s on 16 vCPUs (AMD EPYC).", "r²SCAN+rVV10 relaxation of a slab in our DFT code, 2 runs (144 to 176 atoms): 85 to 1,311 s each on 16 vCPUs (AMD EPYC, Intel Xeon).", "r²SCAN+rVV10 single point of a slab in our DFT code, 2 runs (144 to 176 atoms): 59 to 925 s each on 16 vCPUs (Intel Xeon).", "r²SCAN+rVV10 relaxation of a slab in our DFT code (32 atoms): 634 s on 16 vCPUs (Intel Xeon).", "r²SCAN+rVV10 single point of a slab in our DFT code (32 atoms): 135 s on 16 vCPUs (Intel Xeon)."]}